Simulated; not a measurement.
{"formula": "Ti3O3N2", "space_group": "Cm", "property": "Raman spectrum", "method": {"name": "harmonic modes at Γ, from force constants, Born charges and Raman tensors by perturbation theory in r²SCAN, with Placzek's formula for a powder's areas at 532 nm and 300 K, off resonance", "program": "The DFT code, with our own scripts for the modes, their symmetries and their areas", "known_error": "In our tests on 40 insulators, half of 110 measured Raman lines were met within 1.4%, and nine in ten within 7%; the line of largest area was the one that is measured strongest in 8 of 10 crystals (whose spectra we took from memory), and no efficiency was set against a measured one."}, "notes": ["Strongest means of largest area. Widths aren't calculated, and a narrow line may stand taller.", "Only a few kinds of bond are examined in naming a mode's motion, so it may also stretch others.", "The remaining notes are on the crystal's structure and ground state.", "The gap in r²SCAN is typically 20 to 30% too narrow, by our tests."], "caution": "Some of these results are doubtful; see the notes after them.", "values": {"lines_allowed_by_symmetry": 45, "strongest_line_cm-1": 667, "strongest_line_percent_of_area": 9, "strongest_line_efficiency_1e-9_per_cm_per_sr": 1100, "total_efficiency_1e-9_per_cm_per_sr": 13000, "lines": [{"frequency_cm-1": 139, "symmetry": "A′", "area_percent_of_strongest": 2, "kinetic_energy_and_motion": "Ti 68%, O 19%"}, {"frequency_cm-1": 140, "symmetry": "A″", "area_percent_of_strongest": "<1", "kinetic_energy_and_motion": "Ti 70%, O 27%"}, {"frequency_cm-1": 147, "symmetry": "A″", "area_percent_of_strongest": 13, "kinetic_energy_and_motion": "Ti 72%, O 27%"}, {"frequency_cm-1": 162, "symmetry": "A″", "area_percent_of_strongest": 47, "kinetic_energy_and_motion": "O 80%, Ti 19%"}, {"frequency_cm-1": 167, "symmetry": "A′", "area_percent_of_strongest": 3, "kinetic_energy_and_motion": "Ti 81%"}, {"frequency_cm-1": 176, "symmetry": "A′", "area_percent_of_strongest": 10, "kinetic_energy_and_motion": "Ti 93%"}, {"frequency_cm-1": 195, "symmetry": "A″", "area_percent_of_strongest": 21, "kinetic_energy_and_motion": "Ti 95%"}, {"frequency_cm-1": 199, "symmetry": "A″", "area_percent_of_strongest": 85, "kinetic_energy_and_motion": "Ti 83%, O 16%"}, {"frequency_cm-1": 205, "symmetry": "A″", "area_percent_of_strongest": 71, "kinetic_energy_and_motion": "Ti 58%, O 40%"}, {"frequency_cm-1": 238, "symmetry": "A′", "area_percent_of_strongest": 9, "kinetic_energy_and_motion": "Ti 78%, O 18%"}, {"frequency_cm-1": 242, "symmetry": "A′", "area_percent_of_strongest": 22, "kinetic_energy_and_motion": "Ti 67%, O 23%"}, {"frequency_cm-1": 244, "symmetry": "A″", "area_percent_of_strongest": 88, "kinetic_energy_and_motion": "Ti 61%, O 39%"}, {"frequency_cm-1": 261, "symmetry": "A″", "area_percent_of_strongest": 3, "kinetic_energy_and_motion": "O 72%, Ti 27%"}, {"frequency_cm-1": 269, "symmetry": "A′", "area_percent_of_strongest": 23, "kinetic_energy_and_motion": "Ti 66%, O 20%"}, {"frequency_cm-1": 277, "symmetry": "A′", "area_percent_of_strongest": 12, "kinetic_energy_and_motion": "Ti 70%, O 21%; stretches Ti–O"}, {"frequency_cm-1": 282, "symmetry": "A″", "area_percent_of_strongest": 14, "kinetic_energy_and_motion": "O 81%, Ti 19%"}, {"frequency_cm-1": 294, "symmetry": "A′", "area_percent_of_strongest": 25, "kinetic_energy_and_motion": "O 62%, Ti 25%; stretches Ti–O"}, {"frequency_cm-1": 296, "symmetry": "A′", "area_percent_of_strongest": 8, "kinetic_energy_and_motion": "O 47%, Ti 36%, N 17%"}, {"frequency_cm-1": 326, "symmetry": "A′", "area_percent_of_strongest": 10, "kinetic_energy_and_motion": "O 53%, Ti 40%; stretches Ti–O"}, {"frequency_cm-1": 347, "symmetry": "A′", "area_percent_of_strongest": 34, "kinetic_energy_and_motion": "O 60%, Ti 26%; stretches Ti–O"}, {"frequency_cm-1": 356, "symmetry": "A′", "area_percent_of_strongest": 7, "kinetic_energy_and_motion": "Ti 72%, O 21%"}, {"frequency_cm-1": 376, "symmetry": "A′", "area_percent_of_strongest": 26, "kinetic_energy_and_motion": "Ti 50%, N 31%, O 19%"}, {"frequency_cm-1": 402, "symmetry": "A′", "area_percent_of_strongest": 11, "kinetic_energy_and_motion": "O 54%, Ti 34%"}, {"frequency_cm-1": 408, "symmetry": "A″", "area_percent_of_strongest": 16, "kinetic_energy_and_motion": "N 45%, O 37%, Ti 18%; stretches Ti–O"}, {"frequency_cm-1": 425, "symmetry": "A′", "area_percent_of_strongest": 31, "kinetic_energy_and_motion": "N 48%, Ti 27%, O 25%"}, {"frequency_cm-1": 429, "symmetry": "A′", "area_percent_of_strongest": 45, "kinetic_energy_and_motion": "O 63%, Ti 19%, N 18%; stretches Ti–O"}, {"frequency_cm-1": 449, "symmetry": "A′", "area_percent_of_strongest": 29, "kinetic_energy_and_motion": "Ti 70%, O 28%"}, {"frequency_cm-1": 466, "symmetry": "A″", "area_percent_of_strongest": 41, "kinetic_energy_and_motion": "N 51%, O 43%; stretches Ti–O"}, {"frequency_cm-1": 491, "symmetry": "A′", "area_percent_of_strongest": 42, "kinetic_energy_and_motion": "O 41%, N 40%, Ti 19%"}, {"frequency_cm-1": 500, "symmetry": "A″", "area_percent_of_strongest": 19, "kinetic_energy_and_motion": "N 74%, O 20%"}, {"frequency_cm-1": 503, "symmetry": "A′", "area_percent_of_strongest": 15, "kinetic_energy_and_motion": "O 43%, N 41%, Ti 16%"}, {"frequency_cm-1": 510, "symmetry": "A′", "area_percent_of_strongest": 19, "kinetic_energy_and_motion": "N 48%, O 32%, Ti 20%; stretches Ti–O"}, {"frequency_cm-1": 528, "symmetry": "A′", "area_percent_of_strongest": 58, "kinetic_energy_and_motion": "N 53%, O 27%, Ti 20%"}, {"frequency_cm-1": 541, "symmetry": "A′", "area_percent_of_strongest": 33, "kinetic_energy_and_motion": "O 60%, N 33%; stretches Ti–O"}, {"frequency_cm-1": 550, "symmetry": "A′", "area_percent_of_strongest": 46, "kinetic_energy_and_motion": "N 51%, O 43%"}, {"frequency_cm-1": 585, "symmetry": "A′", "area_percent_of_strongest": 14, "kinetic_energy_and_motion": "N 59%, O 34%"}, {"frequency_cm-1": 596, "symmetry": "A′", "area_percent_of_strongest": 14, "kinetic_energy_and_motion": "O 60%, N 34%; stretches Ti–O"}, {"frequency_cm-1": 609, "symmetry": "A″", "area_percent_of_strongest": 8, "kinetic_energy_and_motion": "N 60%, O 39%; stretches Ti–O"}, {"frequency_cm-1": 620, "symmetry": "A″", "area_percent_of_strongest": 16, "kinetic_energy_and_motion": "N 71%, O 28%"}, {"frequency_cm-1": 666, "symmetry": "A′", "area_percent_of_strongest": 9, "kinetic_energy_and_motion": "O 46%, N 43%; stretches Ti–O"}, {"frequency_cm-1": 667, "symmetry": "A″", "area_percent_of_strongest": 100, "kinetic_energy_and_motion": "N 76%, O 24%"}, {"frequency_cm-1": 687, "symmetry": "A′", "area_percent_of_strongest": 5, "kinetic_energy_and_motion": "N 50%, O 47%; stretches Ti–O"}, {"frequency_cm-1": 735, "symmetry": "A′", "area_percent_of_strongest": 9, "kinetic_energy_and_motion": "O 49%, N 40%; stretches Ti–O"}, {"frequency_cm-1": 762, "symmetry": "A′", "area_percent_of_strongest": 19, "kinetic_energy_and_motion": "O 54%, N 35%; stretches Ti–O"}, {"frequency_cm-1": 769, "symmetry": "A′", "area_percent_of_strongest": 7, "kinetic_energy_and_motion": "O 71%, N 22%; stretches Ti–O"}], "optical_modes_by_where_symmetry_allows_them": {"Raman and infrared": "30A′ + 15A″"}, "mean_electronic_permittivity": 7.88}, "structure": {"cell": {"a": 9.694, "b": 3.821, "c": 9.836, "beta": 90.53}, "sites": [["Ti", "2a", 0, 0, 0], ["Ti", "2a", 0.0014, 0, 0.3748], ["Ti", "2a", 0.0543, 0, 0.6832], ["Ti", "2a", 0.6549, 0, 0.1916], ["Ti", "2a", 0.7138, 0, 0.4907], ["Ti", "2a", 0.7195, 0, 0.8739], ["O", "2a", 0.5389, 0, 0.0047], ["O", "2a", 0.6077, 0, 0.6855], ["O", "2a", 0.807, 0, 0.0492], ["O", "2a", 0.8089, 0, 0.3159], ["O", "2a", 0.8961, 0, 0.8117], ["O", "2a", 0.9017, 0, 0.5518], ["N", "2a", 0.0918, 0, 0.1791], ["N", "2a", 0.1591, 0, 0.8622], ["N", "2a", 0.1647, 0, 0.5137], ["N", "2a", 0.5487, 0, 0.3611]], "relaxed_in": "r²SCAN", "starting_structure": "a calculated one from the Alexandria database"}, "ground_state": {"method": "r²SCAN", "program": "dft", "energy_above_hull_meV_per_atom": 10, "magnetic_order": "none"}, "notes_on_the_results": {"notes": ["The line at 244 cm⁻¹ is 88% as strong as the strongest, so a small error could make them change places.", "In the vibration at 667 cm⁻¹, with the largest move of an atom taken as 0.1 Å, the first-order changes of length include −0.07 to +0.07 Å for Ti–O (1.82 to 2.18 Å long, and changing most at 1.95) and −0.10 to +0.10 Å for Ti–N (1.97 to 2.12 Å long, and changing most at 1.97).", "For the three strongest lines, the sites with at least 15% of the kinetic energy are: N4 (27%), N3 (20%) and N1 (17%) in the A″ line at 667 cm⁻¹; Ti2 (32%), O6 (29%) and Ti4 (19%) in the A″ line at 244 cm⁻¹; Ti1 (40%) and Ti6 (33%) in the A″ line at 199 cm⁻¹. An element's sites are numbered in the structure's order.", "With a least direct gap of only 2.08 eV in r²SCAN, the Raman strengths are rough, and in our test a gap of 1.2 eV gave ZnO the wrong strongest line. They grow fast as a gap narrows, so any error in the gap shows in them, and a laser of 2.33 eV that is near the real gap, or above it, gives other strengths, by resonance.", "Polar modes are given at their transverse frequencies, with only the Raman area that is scattered within about 15 cm⁻¹ of those. Their longitudinal and oblique waves scatter at other frequencies, up to 864 cm⁻¹, and are left out of the lines, the total and the shares.", "A separate calculation of its harmonic spectrum, by frozen waves, found no imaginary mode at its own wavevectors."]}, "run_times": {"this_property": ["r²SCAN DFPT Γ-point phonons, permittivity and Born charges with their ground state (16 atoms, 80 k-points, further k-points of its own for the field's response): 59 s on 16 vCPUs (AMD EPYC).", "r²SCAN DFPT Raman tensors and χ⁽²⁾ with their ground state (16 atoms, 108 k-points, further k-points of its own for the field's response): 3.9 min on 16 vCPUs (AMD EPYC).", "Together these used 78 vCPU-minutes."]}}